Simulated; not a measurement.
{"formula": "CaSc2S3", "space_group": "P-3m1", "property": "optical response and colour of a metal", "method": {"name": "r²SCAN", "program": "dft", "known_error": "In our tests on 21 metals, its reflectance near 633 nm missed the measured one by 4 percentage points in the median, but by 19 to 28 in copper, TiN and AuAl₂, and in an earlier test by 38 in VN."}, "notes": ["The spectrum is that of independent particles, without local fields or spin–orbit coupling. The free electrons' damping isn't calculated, but taken as 0.1 eV. The transitions between bands are smeared by 0.1 eV, and their lifetimes, which would smooth peaks and dips, are left out.", "A reflectance is a flat surface's at normal incidence, and the colour is that of its mirror reflection in daylight. They and ε are means over polarisations. The film is free-standing and has that mean ε, and the sunlight is AM1.5G. The sphere is far smaller than the wavelength, and a value for a range is a mean over photon energy. The dip is the lowest clear local minimum from 390 to 750 nm, and its place is only rough.", "The lowest plasmon is taken as the first energy at which ε₁ rises through zero with an ε₂ under 2, or under 5 if that zero is sharp. The strongest peak of energy loss can lie far higher."], "structure": {"cell": {"a": 3.786, "c": 9.287}, "sites": [["Ca", "1a", 0, 0, 0], ["Sc", "2d", "1/3", "2/3", 0.3515], ["S", "1b", 0, 0, 0.5], ["S", "2d", "1/3", "2/3", 0.8157]], "relaxed_in": "r²SCAN", "starting_structure": "a calculated one from the Open Quantum Materials Database"}, "values": {"unscreened_plasma_energy_of_free_electrons_eV": 3.15, "least_unscreened_plasma_energy_over_polarisations_eV": 1.12, "polarisation_of_plasmon_and_onset": "across c", "lowest_plasmon_eV": 2.34, "interband_onset_eV": null, "width_of_clear_window_above_plasmon_eV": 1.65, "reflectance_percent": {"450 nm": 8, "550 nm": 44, "633 nm": 67, "650 nm": 69}, "permittivity_at_633_nm": {"ε1": -5.0, "ε2": 3.2}, "dip_in_reflectance": {"wavelength_nm": 430, "reflectance_percent": 5}, "interband_ε2": {"0.5 eV": 11, "0.75 eV": 2.6, "1 eV": 6.0, "1.25 eV": 38, "1.5 eV": 12, "2 eV": 2.8, "3 eV": 0.73, "5 eV": 6.3}, "plasmonic_quality_−ε1/ε2_at_633_nm": 1.5, "colour_CIELAB": {"L*": 73, "a*": 10, "b*": 55, "C*": 56}, "sunlight_absorbed_by_an_opaque_piece_percent": 44, "daylight_through_a_10_nm_film_percent": 80, "width_of_hyperbolic_range_eV": 0.69, "absorption_of_a_small_sphere_in_water_um2_per_um3": {"400 to 700 nm": 36, "700 to 1350 nm": 11}, "mean_interband_ε2_from_800_to_2500_nm": 14}, "ground_state": {"method": "r²SCAN", "program": "dft", "energy_above_hull_meV_per_atom": 26, "magnetic_order": "none"}, "notes_on_the_results": {"notes": ["The free electrons' plasma energy is 3.15 eV (3.8 across c and 1.1 along c). The plasmon is given for light polarised across c, where the crystal conducts best. With the transitions between bands, the lowest plasmon lies at 2.34 eV, where that polarisation's ε₁ rises through zero and ε₂, with the free electrons' part, is 1.0. By axis, the lowest plasmons are: 2.34 eV across c and 2.74 eV (a zero at 0.27 eV is too damped) along c.", "Up to 8 eV, the mean ε₂ of the transitions between bands has a local peak of 39 at 1.2 eV. For light polarised across c, the ε₂ of the transitions between bands is already over 1 at 0.3 eV, the lowest energy that is looked at, so no onset is given. But it falls under 1 higher up. Counting only energies below 5 eV, it stays there longest from 2.24 eV, and that stretch ends at 4.00 eV. It stays under 1 from the plasmon up to 4.00 eV, which is a clear window of 1.65 eV.", "At 633 nm, depending on the polarisation, it reflects 64% across c and 72% along c, a contrast of 7 points by the unrounded values.", "Between 0.5 and 5 eV, a small sphere of it in water absorbs with its most prominent peak at 1.95 eV, where its cross-section for each volume is 80 μm² per μm³ and ε is −3.1 + 1.8i for the polarisation that absorbs most. The sphere's plasmon needs ε₁ near −3.5 and a small ε₂.", "From 0.35 eV to 1.04 eV the crystal is hyperbolic: ε₁ is negative for one polarisation and positive for another, and in both larger in size than ε₂. The loss matters least at 0.76 eV, where ε is −32 + 6.7i across c and 27 + 0.69i along c. Its lower end is set by the positive ε₁, and just beyond it ε is 6.8 + 7.3i along c. Its upper end is set by the negative ε₁, and just beyond it ε is −7.4 + 8.2i across c."]}, "run_times": {"this_property": ["r²SCAN single point with independent-particle optics (6 atoms, 576 k-points, 75 bands, k·p interpolation between the k-points): 45 s on 4 vCPUs (AMD EPYC)."]}}